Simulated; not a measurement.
{"formula": "NaAgMgF4", "space_group": "Imma", "property": "Bader charges", "method": {"name": "r²SCAN, with Bader's analysis of the density", "program": "our DFT code", "known_error": "In our tests on over 100 crystals, our DFT code's and VASP's mean charges of an element differed by 0.01 e in the median, and by about 0.3 e at most, in perchlorates, where our DFT code's match a calculation with all the electrons."}, "notes": ["A Bader charge is not an oxidation state: in a salt it's usually smaller, and in an alloy it also counts how the atoms share the space.", "Our own script averages the atoms' charges, and gives any maximum of the density on a bond between two like atoms of a non-metal or metalloid to those atoms.", "The remaining notes are on the crystal's structure and ground state.", "r²SCAN puts Cu's and Ag's filled d levels too high, so such a compound's gap is typically 1 to 2 eV too narrow, and can close."], "structure": {"cell": {"a": 6.159, "b": 6.611, "c": 9.471}, "sites": [["Na", "4a", 0, 0, 0], ["Ag", "4e", 0, 0.25, 0.6302], ["Mg", "4c", 0.25, 0.25, 0.25], ["F", "8h", 0, 0.0514, 0.2433], ["F", "8i", 0.2381, 0.25, 0.0439]], "relaxed_in": "r²SCAN", "starting_structure": "a calculated one from the Alexandria database"}, "values": {"mean_charges_e": {"Na": 0.9, "Ag": 0.75, "Mg": 1.79, "F": -0.86}, "mean_basin_volumes_Å3": {"Na": 8.0, "Ag": 23.4, "Mg": 4.5, "F": 15.1}}, "ground_state": {"method": "r²SCAN", "program": "our DFT code", "energy_above_hull_meV_per_atom": 63, "magnetic_order": "none"}, "run_times": {"this_property": ["Our DFT code, r²SCAN single point with Bader charges (14 atoms, 192 k-points): 20 s on 4 vCPUs (Intel Xeon)."]}}